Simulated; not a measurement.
{"formula": "Be4Si2O7(OH)2", "space_group": "Cmc2_1", "property": "relaxed structure and ground state", "method": {"name": "r²SCAN+rVV10", "program": "dft", "in_general": "The crystal is relaxed with density functional theory in a plane-wave PAW code, using r²SCAN+rVV10, with spin. That is r²SCAN, a meta-GGA functional, with the nonlocal rVV10 term for dispersion forces. DFT starts from a learned potential's guess (PET-MAD or PET-OMat) where that lies near the starting structure, and from the starting structure too where the guess goes far. A few collinear magnetic orders are tried wherever a moment survives, and the relaxation keeps the starting symmetry unless such an order lowers it. All this is at 0 K, for perfectly ordered crystals, without zero-point energy, spin–orbit coupling or a Hubbard U."}, "structure": {"cell": {"a": 8.665, "b": 15.103, "c": 4.548}, "sites": [["Be", "8b", 0.1712, 0.0536, 0], ["Be", "8b", 0.1728, 0.2791, 0.4952], ["H", "4a", 0, 0.1362, 0.7877], ["H", "4a", 0, 0.1975, 0.2754], ["Si", "8b", 0.1743, 0.3865, 0.9967], ["O", "4a", 0, 0.0921, 0.9424], ["O", "4a", 0, 0.2411, 0.4323], ["O", "4a", 0, 0.4188, 0.9305], ["O", "8b", 0.2039, 0.29, 0.8464], ["O", "8b", 0.2054, 0.0432, 0.3512], ["O", "8b", 0.2069, 0.3762, 0.347]], "relaxed_in": "r²SCAN+rVV10", "starting_structure": "a measured one from the Crystallography Open Database", "before_relaxation": {"space_group": "Cmc2_1", "cell": {"a": 8.713, "b": 15.268, "c": 4.568}, "sites": [["Be", "8b", 0.1726, 0.0525, 0], ["Be", "8b", 0.1736, 0.2798, 0.4947], ["H", "4a", 0, 0.1325, 0.7968], ["H", "4a", 0, 0.2006, 0.2641], ["Si", "8b", 0.1749, 0.3859, 0.9978], ["O", "4a", 0, 0.0876, 0.9416], ["O", "4a", 0, 0.2447, 0.4315], ["O", "4a", 0, 0.4153, 0.9354], ["O", "8b", 0.2062, 0.2909, 0.845], ["O", "8b", 0.2095, 0.043, 0.3503], ["O", "8b", 0.2101, 0.3757, 0.3438]]}}, "values": {"volume_Å3_per_atom": 8.75, "density_g_per_cm3": 2.66, "formation_energy_eV_per_atom": -2.709, "cohesive_energy_eV_per_atom": 5.97, "band_gap_eV": 6.66, "least_direct_gap_eV": 6.85, "magnetic_order": "none"}, "measured": ["Measured at an unlisted temperature: a = 8.713 Å, b = 15.268 Å and c = 4.568 Å (Downs and Ross, American Mineralogist 72, 979, 1987; COD 9001104). The relaxed volume is 2.1% smaller. In the measured cell, the relaxed fractional coordinates put every atom within 0.08 Å of its measured place."], "notes_on_the_results": {"notes": ["Relaxed Be₄Si₂O₇(OH)₂: space group Cmc2_1, 34 atoms in the primitive cell, 8.75 Å³ per atom, 2.66 g/cm³", "Neighbours: Be1 and Be2 have 4 O at 1.61 to 1.65 Å [BeO₄ tetrahedron, angles 106 to 115°]. H1 has 1 O at 0.97 Å, and faces 1 O at 2.26 Å (O–H···O 179°). H2 has 1 O at 0.97 Å, and faces 1 O at 2.20 Å (O–H···O 176°). Si has 4 O (1 at 1.62 and 3 at 1.63 Å) [SiO₄ tetrahedron]. O1 and O2 have 1 H at 0.97 Å and 2 Be at 1.61 to 1.63 Å (Be–O–Be 133 to 134°). O3 has 2 Si at 1.62 Å (138° apart). O4, O5 and O6 have 2 Be at 1.63 to 1.65 Å and 1 Si at 1.63 Å. The shortest Be–Si distance is 2.78 Å, Be–Be 2.78 Å and Si–Si 3.02 Å.", "Formation energy: −2.709 eV per atom, from hcp Be (space group P6_3/mmc), H₂ molecules, Si (space group Fd-3m) and O₂ molecules.", "Magnetism: no moments survive from a start with parallel spins.", "Band gap (r²SCAN+rVV10): 6.66 eV, indirect, from a point near k = (0.5, 0.17, 0.42) to Γ. The least direct gap is 6.85 eV, at Γ. Here k is in the reciprocal axes of the conventional cell."]}, "run_times": {"this_calculation": ["The learned potential PET-MAD, first guess at the structure, which DFT may not use (34 atoms): 13 s on 4 vCPUs (AMD EPYC).", "r²SCAN+rVV10 single point, 2 runs (34 atoms): 8 s (32 k-points, spin-polarised) and 10 s (120 k-points) on 16 vCPUs (AMD EPYC).", "r²SCAN+rVV10 relaxation (34 atoms, 32 k-points, 7 steps): 9 s on 16 vCPUs (AMD EPYC).", "r²SCAN+rVV10 single point with band energies, 2 runs (34 atoms, 32 k-points): 8 s (bands at 33 k-points) and 26 s (bands at 65 k-points) on 16 vCPUs (AMD EPYC).", "Together these used 17 vCPU-minutes."]}}